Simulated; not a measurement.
{"formula": "Li2In2Te3S", "space_group": "C2", "property": "electric field gradients and quadrupole couplings", "method": {"name": "r²SCAN+rVV10", "program": "dft", "known_error": "In our tests on 74 crystals, 83 quadrupole couplings of various elements lay typically 10% from the measured ones, and within 25% four times in five, though small ones can be far off."}, "notes": ["The gradients are for atoms at rest. Vzz is the tensor's principal value of largest size. A coupling is the size of eQVzz/h, for the isotope's tabulated quadrupole moment Q (Stone, IAEA, INDC(NDS)-0833, 2021). A site's number counts its element's sites in the structure's order.", "Spin–orbit coupling is left out, which can move the gradients at and beside In and Te. In our tests it moved some heavy elements' by next to nothing, and Bi's in Bi₂Se₃ by over half.", "The remaining notes are on the crystal's structure and ground state.", "The gap in r²SCAN+rVV10 is typically 20 to 30% too narrow, by our tests.", "With spin–orbit coupling a gap in r²SCAN+rVV10 is usually too narrow, so it needn't be nearer the real one than the gap without."], "caution": "Some of these results are doubtful; see the notes after them.", "values": {"sites": {"Li": {"Vzz_1e21_V_per_m2": -0.096, "asymmetry": 0.28, "isotope": "7Li", "quadrupole_coupling_size_MHz": 0.093, "highest_NQR_line_MHz": 0.047}, "In": {"Vzz_1e21_V_per_m2": -1.52, "asymmetry": 0.23, "Vzz_axis": "at 72° to its shortest bond (to S)", "isotope": "115In", "quadrupole_coupling_size_MHz": 28.5, "highest_NQR_line_MHz": 4.72}, "Te1": {"Vzz_1e21_V_per_m2": -37.9, "asymmetry": 0.56}, "Te2": {"Vzz_1e21_V_per_m2": -37.2, "asymmetry": 0.63}, "S": {"Vzz_1e21_V_per_m2": -9.72, "asymmetry": 0.86, "isotope": "33S", "quadrupole_coupling_size_MHz": 16.3, "highest_NQR_line_MHz": 9.1}}}, "structure": {"cell": {"a": 13.551, "b": 6.333, "c": 6.185, "beta": 116.08}, "sites": [["Li", "4c", 0.1083, 0, 0.8262], ["In", "4c", 0.1224, 0.4573, 0.3849], ["Te", "2a", 0, 0.7245, 0], ["Te", "4c", 0.2495, 0.7175, 0.7707], ["S", "2b", 0, 0.2335, 0.5]], "relaxed_in": "r²SCAN+rVV10", "starting_structure": "a calculated one from the Open Quantum Materials Database"}, "ground_state": {"method": "r²SCAN+rVV10", "program": "dft", "energy_above_hull_meV_per_atom": 12, "magnetic_order": "none"}, "notes_on_the_results": {"notes": ["By Löwdin's projections, In's p orbital along the axis of Vzz holds 0.58 electrons, and the two across it 0.55 each on average. These counts move charge from anions to cations, so they compare only between sites with like neighbours, and to about 0.03 electron. In our tests an imbalance of under 0.2 electron followed the gradient poorly.", "Where the asymmetry is near 1, Vzz's sign and axis say little."]}, "run_times": {"this_property": ["r²SCAN+rVV10 single point with electric field gradients (8 atoms, 180 k-points): 46 s on 4 vCPUs (Intel Xeon).", "r²SCAN+rVV10 single point (8 atoms, 180 k-points): 70 s on 4 vCPUs (Intel Xeon).", "Together these used 7.7 vCPU-minutes."]}}